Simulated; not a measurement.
{"formula": "Cs2CuRuCl6", "space_group": "P-3m1", "property": "Bader charges", "method": {"name": "r²SCAN+rVV10, with Bader's analysis of the density", "program": "our DFT code", "known_error": "In our tests on over 100 crystals, our DFT code's and VASP's mean charges of an element differed by 0.01 e in the median, and by about 0.3 e at most, in perchlorates, where our DFT code's match a calculation with all the electrons."}, "notes": ["A Bader charge is not an oxidation state: in a salt it's usually smaller, and in an alloy it also counts how the atoms share the space.", "Our own script averages the atoms' charges, and gives any maximum of the density on a bond between two like atoms of a non-metal or metalloid to those atoms.", "Electrons between the atoms, as in an electride, count as an atom's unless the density has a maximum there.", "The remaining notes are on the crystal's structure and ground state.", "r²SCAN binds monovalent Cu in halides too weakly against divalent Cu and the metal, by 0.3 to 0.5 eV for each Cu atom in our tests against measurement. So it makes the real CuCl, CuBr and CuI unstable, and halides with less Cu too stable.", "Without a U, r²SCAN+rVV10 can turn an insulating oxide or halide with moments into a metal.", "r²SCAN+rVV10 can give a metal moments that are too large, or that the real one lacks, and can choose the wrong order."], "caution": "The crystal's structure or ground state is in some doubt; see the notes after the results.", "structure": {"cell": {"a": 7.141, "c": 5.816}, "sites": [["Cs", "2d", "1/3", "2/3", 0.241], ["Cu", "1a", 0, 0, 0], ["Ru", "1b", 0, 0, 0.5], ["Cl", "6i", 0.1589, 0.8411, 0.7343]], "relaxed_in": "r²SCAN+rVV10", "starting_structure": "a calculated one, made by putting other elements into a structure from the Materials Project or the Crystallography Open Database and relaxing it with the learned potential PET-OMat"}, "values": {"mean_charges_e": {"Cs": 0.88, "Cu": 0.78, "Ru": 1.13, "Cl": -0.61}, "mean_basin_volumes_Å3": {"Cs": 35.0, "Cu": 11.3, "Ru": 13.3, "Cl": 27.0}}, "ground_state": {"method": "r²SCAN+rVV10", "program": "our DFT code", "energy_above_hull_meV_per_atom": 8, "magnetic_order": "ferromagnetic", "kind_of_order_is_decided_in_this_method": false}, "notes_on_the_results": {"notes": ["The remaining notes are on the crystal's structure and ground state.", "The magnetic order is undecided, since the lowest states are too close to rank with confidence.", "The Ru ions lie on a symmetry axis and, by a rough count from the net moment, may have their d level partly filled. Uniform strains that split it led to no clearly lower state, but no run started from a Jahn–Teller distortion that alternates from ion to ion. So r²SCAN+rVV10 could have missed a gap that needs such a distortion, or an order of the orbitals or charges.", "The ground state leaves out spin–orbit coupling, which is strong on Ru, and can change or remove the moments, and with them the order and any gap."]}, "run_times": {"this_property": ["Our DFT code, r²SCAN+rVV10 single point with Bader charges (10 atoms, 432 k-points, spin-polarised): 39 s on 16 vCPUs (Intel Xeon)."]}}